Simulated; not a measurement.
{"formula": "SrCu2Ga", "space_group": "R-3m", "property": "Raman spectrum", "method": {"name": "harmonic modes at Γ, from force constants by perturbation theory in r²SCAN", "program": "The DFT code, with our own scripts for the modes and their symmetries", "known_error": "In our tests on 8 metals, half of 23 measured Raman lines were met within 2.1%, but three were 13 to 15% off."}, "notes": ["The lines' areas aren't calculated.", "The k-points can move a metal's low modes far: in our tests a denser mesh raised one by half in one metal, and made a large imaginary one real in another."], "caution": "Some of these results are doubtful; see the notes after them.", "structure": {"cell": {"a": 4.239, "c": 15.982}, "sites": [["Sr", "3a", 0, 0, 0], ["Cu", "6c", 0, 0, 0.1882], ["Ga", "3b", 0, 0, 0.5]], "relaxed_in": "r²SCAN", "starting_structure": "a measured one from the Crystallography Open Database"}, "values": {"lines_allowed_by_symmetry": 2, "strongest_line_cm-1": null, "strongest_line_percent_of_area": null, "strongest_line_efficiency_1e-9_per_cm_per_sr": null, "total_efficiency_1e-9_per_cm_per_sr": null, "lines": [{"frequency_cm-1": 138, "symmetry": "A1g", "kinetic_energy_and_motion": "Cu 100%"}, {"frequency_cm-1": 190, "symmetry": "Eg", "kinetic_energy_and_motion": "Cu 100%"}], "optical_modes_by_where_symmetry_allows_them": {"Raman": "A1g + Eg", "infrared": "2A2u + 2Eu"}}, "ground_state": {"method": "r²SCAN", "program": "dft", "energy_above_hull_meV_per_atom": 0, "magnetic_order": "none"}, "notes_on_the_results": {"notes": ["In r²SCAN the crystal has no gap, so any laser would be in resonance.", "A separate calculation of its harmonic spectrum, by frozen waves, found no imaginary mode at its own wavevectors."]}, "run_times": {"this_property": ["r²SCAN DFPT Γ-point phonons with their ground state (4 atoms, 2,560 k-points): 4.0 min on 16 vCPUs (AMD EPYC)."]}}